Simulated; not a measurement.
{"formula": "TiSn2O6", "space_group": "P4_2/mnm", "property": "surface energy and band edges", "of": {"face": "(1 1 0)", "termination": "3 O, with Ti2Sn4O6 at 1.30 Å beneath it as cut"}, "method": {"name": "r²SCAN on a slab, with HSE06 for the band edges that are marked so", "program": "dft", "known_error": "In our tests on ten faces, ionisation energies were on average 0.4 eV off in HSE06 and 0.8 in r²SCAN, and up to 1.1 and 1.7 too low (MgO), and seven faces' affinities 0.3 and 0.4 eV off on average, and up to 0.9 and 1.2; the surface energy is untested."}, "notes": ["The band edges are the crystal's own, and leave out the face's states in the gap.", "The cut breaks 6.4 Sn–O (2.06 Å) and 3.2 Ti–O (1.98 Å) bonds per nm², for the two new faces together.", "The slab is bare and stoichiometric. A learned potential (PET-OMat) chose its cut and starting positions, from which r²SCAN relaxed it, with its middle held. A reconstruction may have been missed.", "The values leave out spin–orbit coupling.", "The remaining notes are on the crystal's structure and ground state.", "The gap in r²SCAN is typically 20 to 30% too narrow, by our tests."], "caution": "Some of these results are doubtful; see the notes after them.", "structure": {"cell": {"a": 4.704, "c": 9.383}, "sites": [["Ti", "2a", 0, 0, 0], ["Sn", "4e", 0, 0, 0.3338], ["O", "4f", 0.2971, 0.2971, 0], ["O", "8j", 0.3089, 0.3089, 0.3395]], "relaxed_in": "r²SCAN", "starting_structure": "a calculated one from the Open Quantum Materials Database", "slab": {"atoms": 108, "thickness_A": 20.0, "surface_cell": {"a": 6.65, "b": 9.38, "gamma": 90.0}}}, "values": {"surface_energy_J_per_m2": 1.12, "ionisation_energy_eV": 7.87, "electron_affinity_eV": 5.64, "ionisation_energy_hse06_eV": 8.73, "electron_affinity_hse06_eV": 5.19, "gap_at_face_eV": 1.59, "filled_surface_states_above_valence_top_eV": 0.4, "empty_surface_states_below_conduction_bottom_eV": 0.25, "tensile_surface_stress_averaged_over_directions_N_per_m": 0.7, "outer_atoms_move_out_from_slab_middle_A": {"O": 0.02}}, "ground_state": {"method": "r²SCAN", "program": "dft", "energy_above_hull_meV_per_atom": 33, "magnetic_order": "none"}, "notes_on_the_results": {"notes": ["The surface stress isn't converged with thickness: a thinner slab gives 1.5 N/m."]}, "run_times": {"this_property": ["The learned potential PET-OMat, first guess at the structure, which DFT may not use (18 atoms): 9 s on 4 vCPUs (AMD EPYC).", "The learned potential PET-OMat, screening and relaxations of candidate slabs, 3 runs (at most 128 atoms): from 2.0 min (1 face) to 6.6 min (13 faces) on 16 vCPUs, summing to 12 min.", "r²SCAN relaxation in a fixed cell, 2 runs (cell with vacuum): 21 s (54 atoms, 8 k-points, 6 steps) and 43 s (72 atoms, 6 k-points, 8 steps) on 16 vCPUs.", "r²SCAN relaxation in a fixed cell (54 atoms, 8 k-points, cell with vacuum, 5 steps): 5 s on one H100 GPU.", "r²SCAN relaxation in a fixed cell (54 atoms, 8 k-points, cell with vacuum, 6 steps): 72 s on 4 vCPUs (AMD EPYC 9R45).", "r²SCAN single point, 6 runs: from 6 s (18 atoms, 96 k-points) to 69 s (72 atoms, 12 k-points, cell with vacuum) on 4 vCPUs, summing to 3.0 min.", "r²SCAN single point (54 atoms, 10 k-points, cell with vacuum): 22 s on 16 vCPUs (AMD EPYC).", "r²SCAN relaxation in a fixed cell, 4 runs (cell with vacuum): from 53 s (108 atoms, 6 k-points, 11 steps) to 70 s (90 atoms, 8 k-points, 8 steps) on 16 vCPUs (AMD EPYC), summing to 4.1 min.", "r²SCAN single point, 6 runs (cell with vacuum): from 12 s (54 atoms, 6 k-points) to 51 s (90 atoms, 10 k-points) on 16 vCPUs (AMD EPYC), summing to 3.7 min.", "r²SCAN single point, 3 runs (cell with vacuum): from 35 s to 38 s (both of those: 54 atoms, 6 k-points) on 4 vCPUs (AMD EPYC), summing to 1.8 min.", "r²SCAN single point with band energies, 4 runs (cell with vacuum): from 55 s (90 atoms, 15 k-points, bands at 18 k-points) to 89 s (90 atoms, 10 k-points, bands at 18 k-points) on 16 vCPUs (AMD EPYC), summing to 4.8 min.", "r²SCAN single point with band energies (18 atoms, 75 k-points, bands at 1 k-point): 7 s on 4 vCPUs (AMD EPYC).", "HSE06 single point with band energies (18 atoms, 75 k-points, bands at 2 k-points): 17 s on 16 vCPUs (AMD EPYC).", "HSE06 single point, 4 runs (cell with vacuum): from 45 s to 98 s (both of those: 54 atoms, 6 k-points) on 16 vCPUs (AMD EPYC), summing to 5.2 min.", "Together these used 9.0 vCPU-hours and 5 s of an H100.", "These runs were for 4 cuts of its faces together."]}}